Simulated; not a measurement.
{"formula": "Ag6TaVSe8", "space_group": "P-4m2", "property": "dielectric response", "method": {"name": "r²SCAN perturbation theory for the field, and r²SCAN+rVV10 finite displacements for the vibrations, at 0 K", "program": "dft", "known_error": "In our tests against measurements, in r²SCAN, electronic permittivities over 5, in transition metals' compounds, were typically 16% too high (12 crystals), and static ones under 20 in those compounds were 13% off (10, mostly measured at room temperature)."}, "notes": ["In our tests on crystals that have gaps under 1.5 eV and no Pb or Bi, the electronic permittivity was up to 40% off.", "The indices and the reflectance, at normal incidence, hold well below the gap and above the vibrations, and the polarisability is by Clausius and Mossotti's relation.", "Tensors have x along a and y in the plane of a and b, and a Born tensor is that of the atom at its site's listed position, with a row for each direction of the field. An element's sites are numbered in the structure's order.", "The listed frequencies are harmonic, at Γ and transverse, with each degenerate set given once. Stability away from Γ wasn't calculated.", "The static permittivity is for a cell that keeps its shape, so it leaves out any part from a piezoelectric strain.", "The values leave out spin–orbit coupling.", "The remaining notes are on the crystal's structure and ground state.", "r²SCAN+rVV10 puts Cu's and Ag's filled d levels too high, so such a compound's gap is typically 0.6 to 1.1 eV too narrow, and can close."], "caution": "Some of these results are doubtful; see the notes after them.", "values": {"static_permittivity": 6.15, "electronic_permittivity": 5.68, "ionic_permittivity": 0.47, "refractive_index": 2.38, "principal_refractive_indices": [2.383, 2.383, 2.383], "birefringence": 0.0, "reflectance_below_the_gap": 0.167, "electronic_polarisability_Å3_per_formula_unit": 66.6, "static_permittivity_tensor": [[6.14, 0, 0], [0, 6.14, 0], [0, 0, 6.18]], "electronic_permittivity_tensor": [[5.68, 0, 0], [0, 5.68, 0], [0, 0, 5.68]], "born_charges_e": [{"site": "Ag1", "mean": 0.34, "tensor": [[0.35, 0, 0], [0, 0.35, 0], [0, 0, 0.32]]}, {"site": "Ag2", "mean": 0.44, "tensor": [[0.46, 0, 0], [0, 0.46, 0], [0, 0, 0.4]]}, {"site": "Ag3", "mean": 0.39, "tensor": [[0.38, -0.02, 0.08], [-0.02, 0.38, -0.08], [0.07, -0.07, 0.4]]}, {"site": "Ta", "mean": 1.84, "tensor": [[1.87, 0, 0], [0, 1.87, 0], [0, 0, 1.78]]}, {"site": "V", "mean": 1.29, "tensor": [[1.26, 0, 0], [0, 1.26, 0], [0, 0, 1.35]]}, {"site": "Se1", "mean": -0.59, "tensor": [[-1.17, 0, 0.82], [0, 0.01, 0], [0.89, 0, -0.61]]}, {"site": "Se2", "mean": -0.78, "tensor": [[-1.27, 0, -0.7], [0, -0.31, 0], [-0.65, 0, -0.75]]}], "infrared_active_frequencies_cm-1": [30, 31, 36, 56, 93, 97, 101, 103, 103, 124, 125, 166, 175, 177, 185, 193, 200, 249, 249, 312, 312], "permittivity_that_each_adds": [0.01, 0.0, 0.0, 0.01, 0.05, 0.12, 0.02, 0.0, 0.0, 0.01, 0.04, 0.0, 0.0, 0.0, 0.0, 0.0, 0.0, 0.04, 0.09, 0.05, 0.03], "other_optical_frequencies_cm-1": [13, 31, 74, 103, 161, 174, 176, 177, 186, 196, 213, 233], "highest_polar_longitudinal_frequency_cm-1": 314}, "structure": {"cell": {"a": 8.651, "c": 6.121}, "sites": [["Ag", "1a", 0, 0, 0], ["Ag", "1b", 0.5, 0.5, 0], ["Ag", "4i", 0.2489, 0.2489, 0.5], ["Ta", "1c", 0.5, 0.5, 0.5], ["V", "1d", 0, 0, 0.5], ["Se", "4j", 0.2249, 0, 0.2743], ["Se", "4k", 0.2661, 0.5, 0.2669]], "relaxed_in": "r²SCAN+rVV10", "starting_structure": "a guess, made by putting other elements into another crystal's structure, and relaxing or resizing it with learned potentials"}, "ground_state": {"method": "r²SCAN+rVV10", "program": "dft", "energy_above_hull_meV_per_atom": 44, "magnetic_order": "none"}, "notes_on_the_results": {"notes": ["The least direct gap is only 1.05 eV in r²SCAN+rVV10, whose gaps are usually too narrow, so the electronic permittivity and the figures that grow with it may be too large. In our tests r²SCAN's ε∞ was 7% above measurement in GaAs, but 29% in Cu₂O, whose band edge has d states.", "Of the 0.47 that the ions add to the mean permittivity, 0.12 comes from the vibration at 97 cm⁻¹ (kinetic energy 60% Ag and 32% Se), 0.09 from that at 249 cm⁻¹ (58% Se and 38% Ta) and 0.05 from that at 93 cm⁻¹ (66% Ag and 32% Se). The polar vibrations' mean frequency, weighted by what each adds and taken over inverse squares, is 130 cm⁻¹. That leaves out those under 93 cm⁻¹, which together add only 0.02.", "The lowest optical vibration's kinetic energy is 67% Ag and 33% Se, and the highest one's 77% V and 21% Se.", "The lowest frequency is too near zero to tell whether the crystal would distort, since for such a vibration a real one under 20 cm⁻¹ can't be told from an imaginary one."]}, "run_times": {"this_property": ["r²SCAN+rVV10 finite-difference Γ-point phonons with their ground state (16 atoms, 54 k-points): 2.9 min on 16 vCPUs (AMD EPYC).", "r²SCAN DFPT permittivity and Born charges with their ground state (16 atoms, 54 k-points, further k-points of its own for the field's response): 39 s on 16 vCPUs (AMD EPYC).", "Together these used 57 vCPU-minutes."]}}